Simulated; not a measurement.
{"formula": "AlP", "space_group": "F-43m", "property": "the thermal expansion, the Grüneisen parameter, and the volume and bulk modulus when warm", "method": {"name": "quasi-harmonic phonons, starting from the crystal as relaxed in r²SCAN", "program": "The DFT code; the learned potential PET-OMAD; the learned potential PET-MAD; the learned potential PET-OMat", "settings": {"functional": "PBEsol", "axes": false}, "run_in": "PBEsol", "by_quantity": ["bulk modulus: PBEsol, Reuss's bound at 300 K, on the crystal relaxed again in that", "Grüneisen parameter, linear thermal expansion: PBEsol, quasi-harmonic to first order, at 300 K, on the crystal relaxed again in that", "heat capacity: PBEsol, quasi-harmonic to first order, at constant pressure, with the electrons' part, if any, at 300 K, on the crystal relaxed again in that", "mean linear thermal expansion: PBEsol, quasi-harmonic to first order, on the crystal relaxed again in that"], "in_general": "Phonons at a few wavevectors are calculated with the crystal pulled and pushed, after relaxing it in the chosen functional. Grüneisen's relation gives the expansion, at the volume of 0 K. Further anharmonicity and magnetic disorder are left out. For 50 simple crystals at 300 K, PBEsol and r²SCAN were typically 5–10% off measurement, and one time in ten a quarter off (Adachi, 2009; Corruccini and Gniewek, 1961; others). The DFT code gives the forces and stresses. Our own scripts take the compliance and the phonons by finite differences, and sum over the modes. Learned potentials, on structures that they relaxed, usually guide the choice of wavevectors and swelling.", "caveats": ["Learned potentials only chose its wavevectors and screened its stability.", "This first-order formula was chosen here over the full quasi-harmonic one because it matched measured expansions better, and this crystal may have been among those compared."]}, "caution": "Some of these results are doubtful; see the notes after them.", "structure": {"cell": {"a": 5.479}, "sites": [["Al", "4a", 0, 0, 0], ["P", "4c", 0.25, 0.25, 0.25]], "relaxed_in": "r²SCAN", "starting_structure": "a measured one from the Crystallography Open Database"}, "values": {"mean_linear_thermal_expansion_at_300_K_by_PBEsol_in_10⁻⁶/K": 3.0, "mean_linear_thermal_expansion_from_300_to_1000_K_by_PBEsol_in_10⁻⁶/K": 4.0, "mean_Grüneisen_parameter_at_300_K_by_PBEsol": 0.46, "thermal_pressure_coefficient_at_300_K_by_PBEsol_in_MPa/K": 0.77, "Reuss_bulk_modulus_at_300_K_by_PBEsol_in_GPa": "85.3 (and 87.0 at 0 K without vibrations)", "heat_capacity_at_constant_pressure_at_300_K_by_PBEsol_in_J/(K·mol_of_atoms)": 20.7, "volume_at_300_K_with_vibrations_by_PBEsol_in_Å³_per_atom": "20.59 (and 20.47 without them)", "mean_linear_thermal_expansion_at_300_K_in_the_full_quasi-harmonic_approximation_by_PBEsol_in_10⁻⁶/K": 3.0, "share_of_the_positive_part_of_the_expansion_at_300_K_that_modes_with_a_negative_Grüneisen_parameter_cancel_by_PBEsol_in_%": 40}, "notes_on_the_results": {"notes": ["Thermal expansion, quasi-harmonic to first order, in the DFT code with PBEsol, after relaxing the crystal again in that method, to 20.47 Å³ per atom. The phonons are frozen waves at 6 special wavevectors, in supercells of up to 12 atoms, with the crystal pulled and pushed by up to 0.8%. The wavevectors were chosen by the learned potentials PET-OMAD and PET-MAD, which give 2.9 and 5.7 × 10⁻⁶/K for the mean coefficient, on structures that the potentials relaxed and DFT didn't. In our tests such a set typically missed a denser one's mean coefficient by 1%, and one time in ten by 4%.", "At 300 K the mean linear coefficient is 3.0 × 10⁻⁶/K. The mean coefficient is −0.6 at 100 K, 1.7 at 200 K, 3.6 at 400 K, 3.9 at 500 K, 4.2 at 700 K, 4.4 at 1000 K and 4.5 at 1300 K, and averages 4.0 from 300 to 1000 K. The modes and the stiffness are kept as at 0 K, so a real crystal's coefficient usually rises further when hot.", "At 300 K the coefficient is the mean Grüneisen parameter, 0.46, times the heat capacity, 1.67 J/(K cm³), over three times the bulk modulus, 85.5 GPa by Reuss's bound, all at the volume that zero-point motion gives at 0 K. The first two multiply to the thermal pressure coefficient, by which the pressure rises at fixed volume: 0.77 MPa/K. The full quasi-harmonic approximation, which lets the crystal soften as it swells and here, as a simplification, takes each frequency as a straight line in the strain, gives 3.0 × 10⁻⁶/K, and in insulators tends to overshoot.", "The lowest third of the modes, at 135 cm⁻¹ on average and with 51% of their kinetic energy on Al, have a Grüneisen parameter of −0.74, and add −1.9 × 10⁻⁶/K to the mean coefficient. For the middle third (334 cm⁻¹, 52% on P) those are 1.08 and 2.3, and for the highest (425 cm⁻¹, 51% on Al) 1.38 and 2.6. In our test, a finer set of wavevectors typically moved such a parameter by under 0.1, but by up to 0.4, and a frequency by up to 6%.", "Modes with a negative Grüneisen parameter, which stiffen as the crystal swells, take 2.0 × 10⁻⁶/K from the mean coefficient, which is 40% of what the rest adds. They lie at 131 cm⁻¹ on average, with 51% of their kinetic energy on Al.", "Zero-point motion changes the static crystal's volume by +0.49%, and warming to 300 K by a further +0.07%, which makes 20.59 Å³ per atom. That takes the bulk modulus from the static crystal's 87.0 GPa to 85.3. The heat capacity at 300 K is 20.7 J/(K·mol of atoms) at constant volume, and 20.7 at constant pressure.", "The calculated modes' frequencies follow, in cm⁻¹ at the volume of 0 K, with each one's Grüneisen parameter under an even pressure in brackets. At q = (1/6, 1/6, 1/6), which stands for 7.4% of the zone: 2 × 64 (−0.60), 143 (0.99), 2 × 426 (1.27), 473 (1.03). At L, which stands for 3.7% of the zone: 2 × 102 (−1.69), 331 (0.46), 395 (1.47), 2 × 419 (1.43). At q = (1/2, 1/6, 1/6), which stands for 22.2% of the zone: 112 (−0.93), 131 (−0.29), 228 (0.93), 413 (1.44), 414 (1.44), 450 (1.05). At q = (1/2, 1/2, 1/6), which stands for 22.2% of the zone: 116 (−1.12), 155 (−0.32), 280 (0.77), 396 (1.37), 414 (1.46), 431 (1.33). At q = (5/6, 1/6, 1/6), which stands for 22.2% of the zone: 135 (−1.50), 168 (−0.76), 311 (1.09), 395 (1.24), 406 (1.63), 420 (1.40). At q = (5/6, 1/2, 1/6), which stands for 22.2% of the zone: 151 (−0.80), 186 (−0.47), 305 (0.94), 367 (1.29), 408 (1.61), 425 (1.49). Here q is in the reciprocal axes of the conventional cell.", "In DFT the crystal is stable at the wavevectors that were calculated, near the volume that zero-point motion gives it, and hasn't been tested elsewhere. It is stable throughout the zone in the learned potentials PET-OMAD, PET-MAD and PET-OMat, on structures that the potentials relaxed and DFT didn't. Left out are defects, melting and other changes of phase, and any anharmonicity beyond the modes' shift with strain."], "on_the_method": {"caveats": ["The wavevectors were chosen by the learned potentials PET-OMAD and PET-MAD, which give 2.9 and 5.7 × 10⁻⁶/K for the mean coefficient, on structures that the potentials relaxed and DFT didn't. In our tests such a set typically missed a denser one's mean coefficient by 1%, and one time in ten by 4%.", "For the middle third (334 cm⁻¹, 52% on P) those are 1.08 and 2.3, and for the highest (425 cm⁻¹, 51% on Al) 1.38 and 2.6. In our test, a finer set of wavevectors typically moved such a parameter by under 0.1, but by up to 0.4, and a frequency by up to 6%."]}}, "run_times": {"this_calculation": ["PBEsol single point, 46 runs: from 1 s (2 atoms, 6×6×6 k-mesh) to 24 s (12 atoms, 120 k-points) on 4 vCPUs (Intel Xeon), summing to 6.6 min.", "PBEsol relaxation (2 atoms, 6×6×6 k-mesh, 4 steps): 2 s on 4 vCPUs (Intel Xeon).", "The learned potential PET-OMAD, relaxation, and quasi-harmonic phonons in supercells (2-atom unit cell): 19 s on 4 vCPUs (Intel Xeon).", "The learned potential PET-MAD, relaxation, and quasi-harmonic phonons in supercells (2-atom unit cell): 36 s on 4 vCPUs (AMD EPYC).", "The learned potential PET-OMat, relaxation, and quasi-harmonic phonons in supercells (2-atom unit cell): 18 s on 4 vCPUs (Intel Xeon).", "Together these used 31 vCPU-minutes."]}}